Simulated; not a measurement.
{"formula": "Cs2TeI4Cl2", "space_group": "I4/mmm", "property": "orbital make-up of the electronic states", "method": {"name": "r²SCAN+rVV10, with Löwdin's projections of the states", "program": "our DFT code", "known_error": "In our tests on 61 crystals, our DFT code and VASP agreed within 0.05 eV on a centre and 1 point on a share nine times in ten, but another choice of orbitals often changes a share by 10 to 60% of itself, and typically moves a centre by 0.1 eV, or by 0.3 for an early metal's d and 0.7 for a metal's p."}, "notes": ["Our DFT code projects the states on free atoms' orbitals, made orthogonal by Löwdin's method, and our own script averages over energy, so counts and shares are approximate.", "A shell's centre is the mean energy of the middle 80% of its filled states, over all its element's atoms, and its marks are the means around their 10% and 90% points. Its count includes its share of the bonds, so a formally empty shell has one too.", "Energies are from the valence-band top, and states are counted down to −17 eV. A shell may have gaps between its marks, so its centre is a mean and needn't be a level. Weight in a distant band can pull a mark far out, and the centre too.", "The shares of the highest filled and the lowest empty state are means over any states that are degenerate with them. Those within 0.3 eV can differ, since a flatter band nearby can outweigh that state.", "The rest of the states lies in shells that aren't named, such as most elements' outer s, or in no orbital, as between the atoms. Most metals' empty p shells aren't projected on, so their neighbours' counts and shares take in part of that weight.", "The empty d shell of Cs isn't projected on, so the other atoms' shares take in part of that weight.", "These states are calculated without spin–orbit coupling, which would split Cs 5p, I 5p and Te 5p.", "The remaining notes are on the crystal's structure and ground state.", "The gap of a halide in r²SCAN+rVV10 is typically 25 to 35% too narrow, by our tests.", "With spin–orbit coupling a gap in r²SCAN+rVV10 is usually too narrow, so it needn't be nearer the real one than the gap without."], "structure": {"cell": {"a": 8.15, "c": 10.943}, "sites": [["Cs", "4d", 0, 0.5, 0.25], ["Te", "2a", 0, 0, 0], ["I", "8h", 0.2556, 0.2556, 0], ["Cl", "4e", 0, 0, 0.2336]], "relaxed_in": "r²SCAN+rVV10", "starting_structure": "a calculated one from the Open Quantum Materials Database"}, "values": {"filled_shells": {"Cs 5p": {"electrons_per_atom": 6.0, "centre_eV": -7.39, "lower_mark_eV": -7.4, "upper_mark_eV": -7.3}, "Te 5s": {"electrons_per_atom": 2.0, "centre_eV": -11.11, "lower_mark_eV": -15.3, "upper_mark_eV": -2.6}, "Te 5p": {"electrons_per_atom": 3.0, "centre_eV": null, "lower_mark_eV": null, "upper_mark_eV": -3.6}, "I 5p": {"electrons_per_atom": 5.4, "centre_eV": -1.37, "lower_mark_eV": -3.4, "upper_mark_eV": -0.5}, "Cl 3p": {"electrons_per_atom": 5.5, "centre_eV": -2.33, "lower_mark_eV": -4.4, "upper_mark_eV": -1.2}}, "shares_within_0.3_eV_of_the_valence_band_top_percent": {"I 5p": 83, "Te 5s": 8, "Cl 3p": 8, "the rest": 1}, "shares_within_0.3_eV_of_the_conduction_band_bottom_percent": {"Te 5p": 48, "I 5p": 41, "Cl 3p": 4, "the rest": 8}, "shares_of_the_highest_filled_state_percent": {"I 5p": 77, "Te 5s": 12, "Cl 3p": 10, "the rest": 1}, "shares_of_the_lowest_empty_state_percent": {"Te 5p": 51, "I 5p": 37, "Cl 3p": 4, "the rest": 8}}, "ground_state": {"method": "r²SCAN+rVV10", "program": "our DFT code", "energy_above_hull_meV_per_atom": 21, "magnetic_order": "none"}, "notes_on_the_results": {"notes": ["Part of Te 5p lies far down, among the s bands, which pull its lower mark down to −11.0 eV, and can pull its centre too, which comes out at −4.90 eV, so neither is given as a value.", "The highest energy at which Cs 5p holds most of the states is −7.28 eV, and the next band begins 2.30 eV above that.", "The remaining notes are on the crystal's structure and ground state.", "The crystal's relaxation began in space group I4/m with 9 atoms in the primitive cell, and ended within 0.03 Å of the higher symmetry of space group I4/mmm."]}, "run_times": {"this_property": ["Our DFT code, r²SCAN+rVV10 single point with density of states (9 atoms, 5×5×5 k-mesh, 10×10×10 k-mesh for the density of states): 39 s on 16 vCPUs (Intel Xeon)."]}}